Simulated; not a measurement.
{"formula": "Mn2GeS4", "space_group": "Pnma", "property": "pair of antisites", "of": {"defect": "Ge and Mn on each other's sites", "charge": 0}, "method": {"name": "r²SCAN supercell, relaxed in a fixed cell", "program": "dft", "known_error": "It wasn't checked against measurement; in our tests larger cells changed it by up to 0.52 eV, and may change it by more where the two atoms aren't neighbours or leave their sites."}, "notes": ["Two nearby atoms of unlike elements, from among Ge and Mn, were exchanged in an antiferromagnetic supercell of 112 atoms that repeats every 14.1 Å, and all atoms were relaxed in the fixed cell.", "Only the neutral defect was calculated, though in a crystal with a gap a charged one may cost less.", "An element's sites are numbered in the order in which the structure lists them.", "The remaining notes are on the crystal's structure and ground state.", "r²SCAN can choose the wrong magnetic order, or give one to a crystal that really has none."], "caution": "The crystal's structure or ground state is in some doubt; see the notes after the results.", "values": {"energy_to_exchange_two_nearby_atoms_eV": 1.53}, "structure": {"cell": {"a": 12.717, "b": 7.403, "c": 6.021}, "sites": [["Mn", "4a", 0, 0, 0], ["Mn", "4c", 0.2713, 0.25, -0.0067], ["Ge", "4c", 0.0895, 0.25, 0.4146], ["S", "4c", 0.0927, 0.25, 0.7789], ["S", "4c", 0.4298, 0.25, 0.2426], ["S", "8d", 0.1677, 0.0157, 0.2495]], "relaxed_in": "r²SCAN", "starting_structure": "a measured one from the Crystallography Open Database"}, "ground_state": {"method": "r²SCAN", "program": "dft", "energy_above_hull_meV_per_atom": 0, "magnetic_order": "antiferromagnetic"}, "notes_on_the_results": {"notes": ["The cheapest pair is Ge–Mn1 (3.31 Å), whose exchange takes 1.53 eV.", "The mean distance to the atoms that were nearest to each site goes from 2.23 to 2.37 Å with Mn on Ge's site (4 S) and from 2.58 to 2.47 Å with Ge on Mn1's site (6 S, which end at 2.35 to 2.56 Å).", "The exchanged atoms' moments: Mn +3.9 μB, against −4.3 on its own site. Each is counted in a sphere whose size follows the atom's shortest bond, so part of a change can come from that. It has a net moment of 10.00 μB. The crystal's gap in r²SCAN is 1.12 eV, and the swap leaves 2.0 empty states in it, about 0.3 eV above the valence band.", "A learned potential (PET-OMat) gave DFT its first guesses, and found no other low minimum by pushing the atoms around this pair, leaving aside any in which it goes back. Also relaxed: Ge–Mn2 (3.43 Å), 0.11 eV higher.", "The remaining notes are on the crystal's structure and ground state.", "The crystal's relaxation moved far from the starting structure.", "An atom of Mn has a shortest bond of 2.51 Å, against 2.28 in the starting structure. So it may have ended in a higher spin state than the real crystal's, and then the structure, moments and gap aren't the real one's.", "Without a U, the gap in r²SCAN of a compound with moments on an open d shell can be several times too narrow."]}, "run_times": {"this_property": ["The learned potential PET-OMat, relaxations of a supercell with an antisite pair (112 atoms, 2 defect positions): 51 s on 16 vCPUs (AMD EPYC).", "r²SCAN relaxation in a fixed cell, 5 runs (112 atoms, 4 k-points, spin-polarised): from 1.8 min (5 steps) to 4.4 min (9 steps) on 16 vCPUs (AMD EPYC), summing to 12 min.", "r²SCAN single point, 8 runs (spin-polarised): from 11 s (28 atoms, 16 k-points) to 1.9 min (112 atoms, 2×2×2 k-mesh) on 16 vCPUs (AMD EPYC), summing to 8.5 min.", "Together these used 5.8 vCPU-hours.", "Its runs, timed or not, include those on the perfect crystal."]}}